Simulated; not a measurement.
{"formula": "SrNiF4", "space_group": "P2_1/c", "property": "infrared spectrum", "method": {"name": "r²SCAN+U (U = 2.4 eV on Ni), from the harmonic vibrations at Γ and the Born charges, with those charges from Berry phases, and with the electronic permittivity in HSE06", "program": "dft", "known_error": "In our tests of r²SCAN on 200 measured infrared and Raman lines of 41 crystals, half of the frequencies were within 1.6% and nine in ten within 7%, soft ones worst, but no intensity was compared with a measurement; none of those tests was on a magnet."}, "notes": ["In our tests HSE06's electronic permittivity was 5% below the measured one in MnO, and 7 to 25% below PBEsol+U's in four oxides.", "By symmetry, the optical modes are 18Ag + 18Bg, seen in Raman spectra alone; and 17Au + 16Bu, seen in infrared spectra alone.", "Only a few kinds of bond are examined in naming a mode's motion, so it may also stretch others.", "The lines are at their harmonic, transverse frequencies. Stability away from Γ wasn't calculated. Intensities are areas, averaged over directions and for a mole of the formula as it's written. A relative one has the largest as 100, and is null where symmetry forbids the line. Brackets give the direction of the field that is absorbed. Only the main shares of the kinetic energy are given.", "The remaining notes are on the crystal's structure and ground state.", "In our tests on five chlorides and bromides, the gap in r²SCAN with a U was up to 1.5 eV too narrow. We have tested no fluoride, whose gap may be several eV too narrow.", "r²SCAN+U can choose the wrong magnetic order, or give one to a crystal that really has none."], "caution": "Some of these results are doubtful; see the notes after them.", "structure": {"cell": {"a": 7.529, "b": 5.588, "c": 7.938, "beta": 102.33}, "sites": [["Sr", "4e", 0.1824, 0.2285, 0.4104], ["Ni", "4e", 0.3289, 0.7256, 0.2029], ["F", "4e", 0.1066, 0.5148, 0.1664], ["F", "4e", 0.1626, -0.0002, 0.1384], ["F", "4e", 0.3287, 0.6735, 0.9501], ["F", "4e", 0.4393, 0.0981, 0.7772]], "relaxed_in": "r²SCAN+U (U = 2.4 eV on Ni)", "starting_structure": "a calculated one from the Alexandria database"}, "values": {"infrared_active_lines": 33, "strongest_line_cm-1": 409, "its_intensity_km_per_mol": 129, "total_intensity_km_per_mol": 1274, "highest_polar_longitudinal_frequency_cm-1": 523, "lines": [{"frequency_cm-1": 43, "symmetry": "Bg", "relative_intensity": null, "raman_active": true, "kinetic_energy": "Sr 72%, F 21%"}, {"frequency_cm-1": 68, "symmetry": "Bg", "relative_intensity": null, "raman_active": true, "kinetic_energy": "F 64%, Sr 23%"}, {"frequency_cm-1": 72, "symmetry": "Bu (⊥ b)", "relative_intensity": 46, "raman_active": false, "kinetic_energy": "F 48%, Sr 42%"}, {"frequency_cm-1": 79, "symmetry": "Au (∥ b)", "relative_intensity": 0, "raman_active": false, "kinetic_energy": "Sr 78%, F 21%"}, {"frequency_cm-1": 80, "symmetry": "Ag", "relative_intensity": null, "raman_active": true, "kinetic_energy": "Sr 56%, F 35%"}, {"frequency_cm-1": 93, "symmetry": "Ag", "relative_intensity": null, "raman_active": true, "kinetic_energy": "Sr 71%, F 20%"}, {"frequency_cm-1": 97, "symmetry": "Bg", "relative_intensity": null, "raman_active": true, "kinetic_energy": "F 69%, Sr 17%"}, {"frequency_cm-1": 100, "symmetry": "Au (∥ b)", "relative_intensity": 15, "raman_active": false, "kinetic_energy": "F 84%"}, {"frequency_cm-1": 111, "symmetry": "Ag", "relative_intensity": null, "raman_active": true, "kinetic_energy": "F 43%, Sr 34%, Ni 23%"}, {"frequency_cm-1": 117, "symmetry": "Au (∥ b)", "relative_intensity": 1, "raman_active": false, "kinetic_energy": "F 74%"}, {"frequency_cm-1": 121, "symmetry": "Ag", "relative_intensity": null, "raman_active": true, "kinetic_energy": "F 58%, Sr 28%"}, {"frequency_cm-1": 126, "symmetry": "Bu (⊥ b)", "relative_intensity": 0, "raman_active": false, "kinetic_energy": "Sr 88%"}, {"frequency_cm-1": 127, "symmetry": "Bu (⊥ b)", "relative_intensity": 30, "raman_active": false, "kinetic_energy": "F 44%, Sr 39%, Ni 17%"}, {"frequency_cm-1": 141, "symmetry": "Bg", "relative_intensity": null, "raman_active": true, "kinetic_energy": "Sr 42%, Ni 36%, F 22%"}, {"frequency_cm-1": 143, "symmetry": "Ag", "relative_intensity": null, "raman_active": true, "kinetic_energy": "F 44%, Sr 41%"}, {"frequency_cm-1": 148, "symmetry": "Ag", "relative_intensity": null, "raman_active": true, "kinetic_energy": "Ni 46%, Sr 31%, F 23%"}, {"frequency_cm-1": 150, "symmetry": "Au (∥ b)", "relative_intensity": 0, "raman_active": false, "kinetic_energy": "F 83%"}, {"frequency_cm-1": 155, "symmetry": "Bu (⊥ b)", "relative_intensity": 6, "raman_active": false, "kinetic_energy": "F 90%"}, {"frequency_cm-1": 158, "symmetry": "Ag", "relative_intensity": null, "raman_active": true, "kinetic_energy": "F 46%, Ni 44%"}, {"frequency_cm-1": 165, "symmetry": "Bg", "relative_intensity": null, "raman_active": true, "kinetic_energy": "Sr 53%, F 35%"}, {"frequency_cm-1": 173, "symmetry": "Bu (⊥ b)", "relative_intensity": 9, "raman_active": false, "kinetic_energy": "F 65%, Ni 23%"}, {"frequency_cm-1": 179, "symmetry": "Bg", "relative_intensity": null, "raman_active": true, "kinetic_energy": "F 65%, Ni 23%"}, {"frequency_cm-1": 182, "symmetry": "Au (∥ b)", "relative_intensity": 46, "raman_active": false, "kinetic_energy": "Sr 43%, F 38%, Ni 18%"}, {"frequency_cm-1": 191, "symmetry": "Ag", "relative_intensity": null, "raman_active": true, "kinetic_energy": "F 90%"}, {"frequency_cm-1": 193, "symmetry": "Au (∥ b)", "relative_intensity": 2, "raman_active": false, "kinetic_energy": "Sr 67%, F 18%"}, {"frequency_cm-1": 199, "symmetry": "Bu (⊥ b)", "relative_intensity": 8, "raman_active": false, "kinetic_energy": "F 71%, Ni 27%"}, {"frequency_cm-1": 212, "symmetry": "Au (∥ b)", "relative_intensity": 0, "raman_active": false, "kinetic_energy": "F 86%"}, {"frequency_cm-1": 213, "symmetry": "Bu (⊥ b)", "relative_intensity": 5, "raman_active": false, "kinetic_energy": "F 65%, Ni 24%"}, {"frequency_cm-1": 218, "symmetry": "Bg", "relative_intensity": null, "raman_active": true, "kinetic_energy": "F 46%, Ni 33%, Sr 22%"}, {"frequency_cm-1": 221, "symmetry": "Ag", "relative_intensity": null, "raman_active": true, "kinetic_energy": "F 87%"}, {"frequency_cm-1": 226, "symmetry": "Bu (⊥ b)", "relative_intensity": 10, "raman_active": false, "kinetic_energy": "F 70%, Ni 29%"}, {"frequency_cm-1": 227, "symmetry": "Au (∥ b)", "relative_intensity": 8, "raman_active": false, "kinetic_energy": "F 63%, Ni 32%"}, {"frequency_cm-1": 228, "symmetry": "Bg", "relative_intensity": null, "raman_active": true, "kinetic_energy": "F 80%"}, {"frequency_cm-1": 234, "symmetry": "Bg", "relative_intensity": null, "raman_active": true, "kinetic_energy": "F 57%, Sr 31%"}, {"frequency_cm-1": 250, "symmetry": "Ag", "relative_intensity": null, "raman_active": true, "kinetic_energy": "F 93%"}, {"frequency_cm-1": 250, "symmetry": "Bu (⊥ b)", "relative_intensity": 87, "raman_active": false, "kinetic_energy": "F 78%, Ni 17%"}, {"frequency_cm-1": 251, "symmetry": "Au (∥ b)", "relative_intensity": 0, "raman_active": false, "kinetic_energy": "Ni 54%, F 39%"}, {"frequency_cm-1": 259, "symmetry": "Au (∥ b)", "relative_intensity": 1, "raman_active": false, "kinetic_energy": "F 62%, Ni 32%"}, {"frequency_cm-1": 266, "symmetry": "Bg", "relative_intensity": null, "raman_active": true, "kinetic_energy": "F 88%"}, {"frequency_cm-1": 273, "symmetry": "Ag", "relative_intensity": null, "raman_active": true, "kinetic_energy": "F 84%"}, {"frequency_cm-1": 273, "symmetry": "Bu (⊥ b)", "relative_intensity": 54, "raman_active": false, "kinetic_energy": "F 86%"}, {"frequency_cm-1": 274, "symmetry": "Au (∥ b)", "relative_intensity": 16, "raman_active": false, "kinetic_energy": "F 87%"}, {"frequency_cm-1": 280, "symmetry": "Ag", "relative_intensity": null, "raman_active": true, "kinetic_energy": "F 65%, Ni 26%"}, {"frequency_cm-1": 289, "symmetry": "Bg", "relative_intensity": null, "raman_active": true, "kinetic_energy": "F 79%, Ni 20%"}, {"frequency_cm-1": 295, "symmetry": "Au (∥ b)", "relative_intensity": 80, "raman_active": false, "kinetic_energy": "F 69%, Ni 31%", "motion": "stretches Ni–F"}, {"frequency_cm-1": 295, "symmetry": "Bg", "relative_intensity": null, "raman_active": true, "kinetic_energy": "F 87%"}, {"frequency_cm-1": 297, "symmetry": "Ag", "relative_intensity": null, "raman_active": true, "kinetic_energy": "F 81%"}, {"frequency_cm-1": 302, "symmetry": "Bu (⊥ b)", "relative_intensity": 95, "raman_active": false, "kinetic_energy": "F 83%"}, {"frequency_cm-1": 315, "symmetry": "Bg", "relative_intensity": null, "raman_active": true, "kinetic_energy": "F 66%, Ni 30%"}, {"frequency_cm-1": 316, "symmetry": "Au (∥ b)", "relative_intensity": 56, "raman_active": false, "kinetic_energy": "F 87%"}, {"frequency_cm-1": 318, "symmetry": "Ag", "relative_intensity": null, "raman_active": true, "kinetic_energy": "F 83%"}, {"frequency_cm-1": 341, "symmetry": "Bg", "relative_intensity": null, "raman_active": true, "kinetic_energy": "F 80%, Ni 19%", "motion": "stretches Ni–F"}, {"frequency_cm-1": 344, "symmetry": "Bu (⊥ b)", "relative_intensity": 49, "raman_active": false, "kinetic_energy": "F 71%, Ni 26%"}, {"frequency_cm-1": 356, "symmetry": "Ag", "relative_intensity": null, "raman_active": true, "kinetic_energy": "F 93%", "motion": "stretches Ni–F"}, {"frequency_cm-1": 365, "symmetry": "Bu (⊥ b)", "relative_intensity": 99, "raman_active": false, "kinetic_energy": "F 79%, Ni 20%", "motion": "stretches Ni–F"}, {"frequency_cm-1": 373, "symmetry": "Au (∥ b)", "relative_intensity": 5, "raman_active": false, "kinetic_energy": "F 88%"}, {"frequency_cm-1": 374, "symmetry": "Bg", "relative_intensity": null, "raman_active": true, "kinetic_energy": "F 70%, Ni 30%", "motion": "stretches Ni–F"}, {"frequency_cm-1": 379, "symmetry": "Au (∥ b)", "relative_intensity": 44, "raman_active": false, "kinetic_energy": "F 87%", "motion": "stretches Ni–F"}, {"frequency_cm-1": 388, "symmetry": "Bg", "relative_intensity": null, "raman_active": true, "kinetic_energy": "F 91%"}, {"frequency_cm-1": 409, "symmetry": "Ag", "relative_intensity": null, "raman_active": true, "kinetic_energy": "F 87%", "motion": "stretches Ni–F"}, {"frequency_cm-1": 409, "symmetry": "Bu (⊥ b)", "relative_intensity": 100, "raman_active": false, "kinetic_energy": "F 87%", "motion": "stretches Ni–F"}, {"frequency_cm-1": 427, "symmetry": "Bu (⊥ b)", "relative_intensity": 29, "raman_active": false, "kinetic_energy": "F 88%", "motion": "stretches Ni–F"}, {"frequency_cm-1": 433, "symmetry": "Bg", "relative_intensity": null, "raman_active": true, "kinetic_energy": "F 83%, Ni 17%", "motion": "stretches Ni–F"}, {"frequency_cm-1": 448, "symmetry": "Ag", "relative_intensity": null, "raman_active": true, "kinetic_energy": "F 82%, Ni 17%", "motion": "stretches Ni–F"}, {"frequency_cm-1": 451, "symmetry": "Au (∥ b)", "relative_intensity": 48, "raman_active": false, "kinetic_energy": "F 87%", "motion": "stretches Ni–F"}, {"frequency_cm-1": 453, "symmetry": "Ag", "relative_intensity": null, "raman_active": true, "kinetic_energy": "F 86%", "motion": "stretches Ni–F"}, {"frequency_cm-1": 481, "symmetry": "Au (∥ b)", "relative_intensity": 19, "raman_active": false, "kinetic_energy": "F 94%", "motion": "stretches Ni–F"}, {"frequency_cm-1": 502, "symmetry": "Bu (⊥ b)", "relative_intensity": 22, "raman_active": false, "kinetic_energy": "F 95%", "motion": "stretches Ni–F"}, {"frequency_cm-1": 515, "symmetry": "Bg", "relative_intensity": null, "raman_active": true, "kinetic_energy": "F 97%", "motion": "stretches Ni–F"}]}, "ground_state": {"method": "r²SCAN+U", "program": "dft", "energy_above_hull_meV_per_atom": 20, "magnetic_order": "antiferromagnetic"}, "notes_on_the_results": {"notes": ["The second strongest line, at 365 cm⁻¹, is 99% as strong as the strongest, so a small error could make them change places.", "The Born charges, as means over directions and each element's atoms, are 2.46 for Sr, 2.09 for Ni and −1.14 for F. A line's dipole needn't follow from the mean Born charges, since their principal values run from −1.67 to −0.68 for F.", "The remaining notes are on the crystal's structure and ground state.", "Another structure of this formula, one from the Materials Project in space group Cmc2_1, lies 6 meV per atom below the crystal."]}, "run_times": {"this_property": ["r²SCAN+U finite-difference Γ-point phonons with their ground state (24 atoms, 24 k-points, spin-polarised): 21 min on 16 vCPUs (Intel Xeon).", "r²SCAN+U single point with Berry-phase polarisation, 37 runs (24 atoms, 36 k-points, spin-polarised): 21 to 72 s each on 16 vCPUs (Intel Xeon), summing to 28 min.", "HSE06 single point (24 atoms, 8 k-points, spin-polarised): 63 s on 16 vCPUs (Intel Xeon).", "HSE06 DFPT permittivity and Born charges with their ground state (24 atoms, 8 k-points, further k-points of its own for the field's response, spin-polarised): 20 min on 16 vCPUs (Intel Xeon).", "Together these used 19 vCPU-hours."]}}